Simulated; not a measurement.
{"material": "Ir(111) on Ta₃N₅(110) (pseudobrookite structure)", "family": "metal films on covalent crystals", "design": {"metal": "Ir(111)", "substrate": "Ta3N5(110)"}, "interface": "Ir(111) on Ta₃N₅(110) (pseudobrookite structure)", "metal_structure": "fcc", "model": "A clean film on a clean face, at 0 K. It is strained to a common cell with at least six of its atoms to a layer, and never to a smaller one or a multiple of that, even where the two lattices match, so it usually meets the face at many different sites. The work of adhesion is the work to part them, or twice the metal's surface energy if that is less. The contact angle follows from it by the Young–Dupré equation.", "method": "r²SCAN+rVV10 with PAW at 450 eV, in the DFT code. The learned potential PET-MAD searched for the face's reconstruction and the film's placing, and DFT relaxed the lowest that it found, with the ceramic's lower half held and the film's outer layers rigid. There is no dipole correction. Each material's crystal and surface energy, and an insulator's band edges, were calculated once beforehand, and aren't among this design's timed runs.", "check_against_measurements": {"summary": "This method failed its check. The work of adhesion was compared with published wetting, mostly read at second hand. Nearly all is of liquid drops, whose works were divided by 0.78, the median ratio of the liquids' measured tensions to the calculated surface energies. On 27 pairs, changes were 0.65 J/m² off, where 0.45 was allowed and predicting none gives 0.61, and the values were 0.7 J/m² too high on average, perhaps because the measured faces were oxidised. Changes of metal on one crystal were 0.44 off, against 0.70, and changes of crystal 0.92, against 0.36. The angle was not scored, and the height and the barrier are unchecked. Only six of the listed crystals were compared, and no film of Sb, Bi or a compound.", "properties": {}}, "warnings": ["A barrier below about 1 eV may be no barrier at all, since r²SCAN's Fermi level stops near its own conduction edge, which lies up to 0.8 eV below HSE06's."], "work_of_adhesion_J_per_m2": 2.04, "work_to_part_J_per_m2": 2.04, "work_to_part_before_sides_relax_J_per_m2": 2.82, "work_to_part_by_PET_MAD_J_per_m2": 1.47, "given_back_as_sides_relax_J_per_m2": {"film": 0.19, "ceramic": 0.6}, "contact_angle_degrees": 107, "metal_surface_energy_J_per_m2": 2.91, "ceramic_surface_energy_mean_of_both_faces_J_per_m2": 1.48, "first_layer_above_highest_ceramic_atom_angstrom": 1.76, "first_layer_to_nearest_ceramic_atom": {"Ir–N": {"least_angstrom": 2.02, "mean_angstrom": 2.65, "film_atoms": 18, "film_atoms_near_the_least": 8, "near_means_within_angstrom": 0.35}, "Ir–Ta": {"least_angstrom": 2.61, "mean_angstrom": 3.08, "film_atoms": 18, "film_atoms_near_the_least": 10, "near_means_within_angstrom": 0.35}}, "in_the_top_angstrom_of_a_cell_of_the_bare_face": "5 N and 3 Ta", "area_angstrom2": 112.4, "film_principal_strains": [0.0287, -0.0462], "angle_as_laid_between_film_shortest_in_plane_bond_and_face_shortest_repeat_degrees": 0.0, "k_mesh": [5, 2, 1], "electron_barrier_with_HSE06_edges_eV": 0.89, "ceramic_HSE06_gap_on_its_mesh_eV": 2.29, "barrier_range_over_the_middle_atoms_eV": 0.3, "barrier_definition": "The bulk's HSE06 conduction edge, lined up on the electrostatic potential at the slab's middle atoms, less the slab's r²SCAN+rVV10 Fermi level. The range is the span of those atoms' line-ups. That span is between single sites of a thin, relaxed slab, and isn't the mean's error. In 173 test designs the innermost atoms alone moved the mean by at most about 0.25 eV.", "bulk_HSE06_and_r2SCAN_edges_seconds_on_16_CPUs": 50, "crystals": ["Ta₃N₅ is indexed in Cmcm, with a = 3.869 Å, b = 10.242 Å, c = 10.269 Å, as DFT relaxed it. It started from the Crystallography Open Database's entry 1005006, which PET-MAD relaxed first."], "structure_relaxed_by_PET_MAD": {"cell_angstrom": [[0.0, 5.474, 0.0], [-20.538, 0.0, 0.0], [0.0, 0.0, 29.079]], "elements": ["N", "N", "N", "N", "N", "N", "Ta", "Ta", "Ta", "Ta", "Ta", "Ta", "N", "N", "N", "N", "N", "N", "N", "N", "Ta", "Ta", "Ta", "Ta", "Ta", "Ta", "N", "N", "N", "N", "N", "N", "N", "N", "N", "N", "N", "N", "Ta", "Ta", "Ta", "Ta", "Ta", "Ta", "N", "N", "N", "N", "N", "N", "N", "N", "Ta", "Ta", "Ta", "Ta", "Ta", "Ta", "N", "N", "N", "N", "N", "N", "N", "N", "N", "N", "N", "N", "Ta", "Ta", "Ta", "Ta", "Ta", "Ta", "N", "N", "N", "N", "N", "N", "N", "N", "Ta", "Ta", "Ta", "Ta", "Ta", "Ta", "N", "N", "N", "N", "N", "N", "Ir", "Ir", "Ir", "Ir", "Ir", "Ir", "Ir", "Ir", "Ir", "Ir", "Ir", "Ir", "Ir", "Ir", "Ir", "Ir", "Ir", "Ir", "Ir", "Ir", "Ir", "Ir", "Ir", "Ir", "Ir", "Ir", "Ir", "Ir", "Ir", "Ir", "Ir", "Ir", "Ir", "Ir", "Ir", "Ir", "Ir", "Ir", "Ir", "Ir", "Ir", "Ir", "Ir", "Ir", "Ir", "Ir", "Ir", "Ir", "Ir", "Ir", "Ir", "Ir", "Ir", "Ir", "Ir", "Ir", "Ir", "Ir", "Ir", "Ir", "Ir", "Ir", "Ir", "Ir", "Ir", "Ir", "Ir", "Ir", "Ir", "Ir", "Ir", "Ir"], "positions_angstrom": [[-0.776, 0.036, 5.5], [-11.045, 0.036, 5.5], [-4.36, 0.037, 5.501], [-14.629, 0.037, 5.501], [-7.702, 4.826, 5.829], [-17.972, 4.826, 5.829], [-2.567, 4.678, 6.057], [-12.836, 4.678, 6.057], [-5.754, 4.143, 6.212], [-16.023, 4.143, 6.212], [-9.651, 4.142, 6.213], [-19.92, 4.142, 6.213], [-1.256, 3.118, 6.431], [-11.525, 3.118, 6.431], [-3.881, 3.115, 6.414], [-14.15, 3.115, 6.414], [-9.062, 2.206, 6.679], [-19.332, 2.206, 6.679], [-6.342, 2.207, 6.684], [-16.611, 2.207, 6.684], [-4.527, 1.451, 7.017], [-14.796, 1.451, 7.017], [-0.609, 1.45, 7.02], [-10.878, 1.45, 7.02], [-7.702, 0.859, 7.236], [-17.971, 0.859, 7.236], [-2.568, 0.352, 7.558], [-12.837, 0.352, 7.558], [-9.551, 5.156, 7.774], [-19.82, 5.156, 7.774], [-5.855, 5.155, 7.775], [-16.124, 5.155, 7.775], [-0.764, 1.585, 9.109], [-11.033, 1.585, 9.109], [-4.371, 1.586, 9.109], [-14.64, 1.586, 9.109], [-7.702, 0.893, 9.326], [-17.972, 0.893, 9.326], [-2.568, 0.529, 9.588], [-12.837, 0.529, 9.588], [-5.751, 5.379, 9.769], [-16.02, 5.379, 9.769], [-9.652, 5.379, 9.769], [-19.921, 5.379, 9.769], [-1.223, 4.551, 10.082], [-11.492, 4.551, 10.082], [-3.912, 4.551, 10.082], [-14.181, 4.551, 10.082], [-9.046, 3.659, 10.432], [-19.315, 3.656, 10.415], [-6.353, 3.65, 10.428], [-16.627, 3.652, 10.411], [-4.512, 2.818, 10.699], [-14.786, 2.818, 10.693], [-0.614, 2.812, 10.692], [-10.892, 2.809, 10.698], [-7.713, 2.194, 10.926], [-17.969, 2.196, 10.896], [-2.569, 1.841, 11.133], [-12.818, 1.839, 11.138], [-9.508, 1.156, 11.35], [-19.777, 1.161, 11.345], [-5.929, 1.143, 11.392], [-16.165, 1.162, 11.335], [-0.762, 2.969, 12.743], [-10.991, 2.933, 12.784], [-4.37, 3.0, 12.775], [-14.629, 2.972, 12.727], [-7.739, 2.293, 13.024], [-17.959, 2.27, 12.963], [-2.552, 1.876, 13.192], [-12.846, 1.892, 13.2], [-5.756, 1.353, 13.427], [-15.99, 1.264, 13.368], [-9.642, 1.217, 13.385], [-19.928, 1.257, 13.386], [-1.23, 0.474, 13.781], [-11.474, 0.431, 13.736], [-3.956, 0.432, 13.511], [-14.164, 0.461, 13.686], [-9.038, 4.912, 13.791], [-19.314, 4.993, 13.902], [-6.338, 5.283, 14.551], [-16.621, 5.006, 13.89], [-4.424, 4.198, 14.371], [-14.762, 4.14, 14.366], [-0.612, 4.112, 14.362], [-10.889, 4.137, 14.36], [-7.721, 3.625, 14.577], [-17.95, 3.592, 14.436], [-2.556, 3.325, 14.731], [-12.839, 3.377, 14.643], [-9.481, 2.408, 15.124], [-19.77, 2.532, 14.952], [-5.857, 2.752, 14.884], [-16.113, 2.559, 14.94], [-22.351, 8.717, 16.69], [-22.283, 5.989, 16.967], [-24.564, 4.469, 17.045], [-24.559, 7.167, 17.046], [-26.843, 5.636, 16.699], [-29.119, 4.212, 17.058], [-26.833, 8.361, 16.862], [-29.138, 6.914, 16.905], [-31.408, 5.404, 16.968], [-33.695, 3.799, 16.653], [-31.33, 8.178, 16.815], [-33.698, 6.553, 16.987], [-35.971, 5.074, 17.006], [-38.268, 3.558, 17.078], [-36.025, 7.781, 16.86], [-38.274, 6.233, 17.052], [-20.004, 4.788, 16.973], [-19.986, 7.532, 16.908], [-20.772, 8.841, 19.128], [-20.746, 6.129, 19.153], [-23.013, 4.606, 19.186], [-23.017, 7.346, 19.182], [-25.327, 5.8, 19.194], [-27.586, 4.28, 19.16], [-25.318, 8.538, 19.202], [-27.59, 7.008, 19.078], [-29.864, 5.551, 19.199], [-32.164, 3.967, 19.113], [-29.866, 8.26, 19.208], [-32.166, 6.741, 19.181], [-34.433, 5.185, 19.156], [-36.703, 3.694, 19.203], [-34.44, 7.954, 19.117], [-36.699, 6.46, 19.191], [-39.006, 4.888, 19.231], [-39.022, 7.619, 19.205], [-19.21, 3.51, 21.365], [-19.21, 6.247, 21.365], [-21.492, 4.726, 21.365], [-21.492, 7.464, 21.365], [-23.774, 5.943, 21.365], [-26.057, 4.422, 21.365], [-23.774, 8.68, 21.365], [-26.057, 7.16, 21.365], [-28.339, 5.639, 21.365], [-30.621, 4.118, 21.365], [-28.339, 8.376, 21.365], [-30.621, 6.855, 21.365], [-32.903, 5.335, 21.365], [-35.185, 3.814, 21.365], [-32.903, 8.072, 21.365], [-35.185, 6.551, 21.365], [-37.467, 5.031, 21.365], [-37.467, 7.768, 21.365], [-22.253, 8.782, 23.579], [-22.253, 6.044, 23.579], [-24.535, 4.524, 23.579], [-24.535, 7.261, 23.579], [-26.817, 5.74, 23.579], [-29.099, 4.22, 23.579], [-26.817, 8.477, 23.579], [-29.099, 6.957, 23.579], [-31.381, 5.436, 23.579], [-33.663, 3.916, 23.579], [-31.381, 8.173, 23.579], [-33.663, 6.653, 23.579], [-35.945, 5.132, 23.579], [-38.227, 3.611, 23.579], [-35.945, 7.869, 23.579], [-38.227, 6.348, 23.579], [-19.971, 4.828, 23.579], [-19.971, 7.565, 23.579]]}, "structure_relaxed_by_DFT": {"cell_angstrom": [[0.0, 5.474, 0.0], [-20.538, 0.0, 0.0], [0.0, 0.0, 29.079]], "elements": ["N", "N", "N", "N", "N", "N", "Ta", "Ta", "Ta", "Ta", "Ta", "Ta", "N", "N", "N", "N", "N", "N", "N", "N", "Ta", "Ta", "Ta", "Ta", "Ta", "Ta", "N", "N", "N", "N", "N", "N", "N", "N", "N", "N", "N", "N", "Ta", "Ta", "Ta", "Ta", "Ta", "Ta", "N", "N", "N", "N", "N", "N", "N", "N", "Ta", "Ta", "Ta", "Ta", "Ta", "Ta", "N", "N", "N", "N", "N", "N", "N", "N", "N", "N", "N", "N", "Ta", "Ta", "Ta", "Ta", "Ta", "Ta", "N", "N", "N", "N", "N", "N", "N", "N", "Ta", "Ta", "Ta", "Ta", "Ta", "Ta", "N", "N", "N", "N", "N", "N", "Ir", "Ir", "Ir", "Ir", "Ir", "Ir", "Ir", "Ir", "Ir", "Ir", "Ir", "Ir", "Ir", "Ir", "Ir", "Ir", "Ir", "Ir", "Ir", "Ir", "Ir", "Ir", "Ir", "Ir", "Ir", "Ir", "Ir", "Ir", "Ir", "Ir", "Ir", "Ir", "Ir", "Ir", "Ir", "Ir", "Ir", "Ir", "Ir", "Ir", "Ir", "Ir", "Ir", "Ir", "Ir", "Ir", "Ir", "Ir", "Ir", "Ir", "Ir", "Ir", "Ir", "Ir", "Ir", "Ir", "Ir", "Ir", "Ir", "Ir", "Ir", "Ir", "Ir", "Ir", "Ir", "Ir", "Ir", "Ir", "Ir", "Ir", "Ir", "Ir"], "positions_angstrom": [[-0.776, 0.036, 5.5], [-11.045, 0.036, 5.5], [-4.36, 0.037, 5.501], [-14.629, 0.037, 5.501], [-7.702, 4.826, 5.829], [-17.972, 4.826, 5.829], [-2.567, 4.678, 6.057], [-12.836, 4.678, 6.057], [-5.754, 4.143, 6.212], [-16.023, 4.143, 6.212], [-9.651, 4.142, 6.213], [-19.92, 4.142, 6.213], [-1.256, 3.118, 6.431], [-11.525, 3.118, 6.431], [-3.881, 3.115, 6.414], [-14.15, 3.115, 6.414], [-9.062, 2.206, 6.679], [-19.332, 2.206, 6.679], [-6.342, 2.207, 6.684], [-16.611, 2.207, 6.684], [-4.527, 1.451, 7.017], [-14.796, 1.451, 7.017], [-0.609, 1.45, 7.02], [-10.878, 1.45, 7.02], [-7.702, 0.859, 7.236], [-17.971, 0.859, 7.236], [-2.568, 0.352, 7.558], [-12.837, 0.352, 7.558], [-9.551, 5.156, 7.774], [-19.82, 5.156, 7.774], [-5.855, 5.155, 7.775], [-16.124, 5.155, 7.775], [-0.764, 1.585, 9.109], [-11.033, 1.585, 9.109], [-4.371, 1.586, 9.109], [-14.64, 1.586, 9.109], [-7.702, 0.893, 9.326], [-17.972, 0.893, 9.326], [-2.568, 0.529, 9.588], [-12.837, 0.529, 9.588], [-5.751, 5.379, 9.769], [-16.02, 5.379, 9.769], [-9.652, 5.379, 9.769], [-19.921, 5.379, 9.769], [-1.223, 4.551, 10.082], [-11.492, 4.551, 10.082], [-3.912, 4.551, 10.082], [-14.181, 4.551, 10.082], [-9.043, 3.652, 10.417], [-19.313, 3.65, 10.405], [-6.356, 3.646, 10.421], [-16.631, 3.651, 10.403], [-4.515, 2.823, 10.718], [-14.796, 2.822, 10.698], [-0.606, 2.82, 10.699], [-10.89, 2.817, 10.712], [-7.714, 2.208, 10.932], [-17.967, 2.205, 10.904], [-2.574, 1.844, 11.123], [-12.815, 1.84, 11.131], [-9.518, 1.154, 11.334], [-19.78, 1.155, 11.331], [-5.928, 1.133, 11.39], [-16.154, 1.162, 11.32], [-0.762, 2.939, 12.73], [-10.986, 2.915, 12.781], [-4.378, 2.967, 12.773], [-14.625, 2.964, 12.714], [-7.762, 2.27, 13.012], [-17.953, 2.214, 12.947], [-2.561, 1.843, 13.169], [-12.84, 1.898, 13.178], [-5.76, 1.334, 13.416], [-15.985, 1.23, 13.344], [-9.638, 1.236, 13.347], [-19.944, 1.214, 13.359], [-1.245, 0.434, 13.783], [-11.48, 0.445, 13.767], [-3.974, 0.409, 13.528], [-14.152, 0.445, 13.678], [-9.05, 4.898, 13.722], [-19.32, 4.949, 13.895], [-6.368, 5.306, 14.581], [-16.623, 4.968, 13.852], [-4.426, 4.187, 14.399], [-14.757, 4.135, 14.339], [-0.623, 4.083, 14.355], [-10.905, 4.17, 14.368], [-7.746, 3.653, 14.547], [-17.948, 3.553, 14.41], [-2.542, 3.254, 14.71], [-12.838, 3.37, 14.65], [-9.514, 2.387, 15.122], [-19.774, 2.483, 14.893], [-5.893, 2.759, 14.856], [-16.086, 2.524, 14.9], [-22.322, 8.7, 16.684], [-22.25, 5.97, 16.909], [-24.518, 4.475, 16.98], [-24.512, 7.167, 16.973], [-26.82, 5.639, 16.74], [-29.1, 4.199, 16.994], [-26.788, 8.358, 16.851], [-29.104, 6.915, 16.816], [-31.392, 5.37, 16.92], [-33.655, 3.81, 16.667], [-31.325, 8.121, 16.83], [-33.672, 6.56, 16.926], [-35.952, 5.075, 16.939], [-38.247, 3.565, 17.012], [-35.994, 7.785, 16.818], [-38.242, 6.235, 16.99], [-19.953, 4.824, 16.902], [-19.951, 7.544, 16.857], [-20.737, 8.855, 19.07], [-20.715, 6.129, 19.086], [-22.984, 4.611, 19.135], [-22.995, 7.34, 19.114], [-25.298, 5.796, 19.118], [-27.562, 4.284, 19.094], [-25.29, 8.531, 19.131], [-27.565, 7.008, 19.034], [-29.839, 5.546, 19.137], [-32.125, 3.984, 19.077], [-29.842, 8.246, 19.143], [-32.134, 6.747, 19.111], [-34.407, 5.179, 19.087], [-36.676, 3.691, 19.144], [-34.416, 7.945, 19.056], [-36.676, 6.451, 19.13], [-38.969, 4.901, 19.171], [-38.993, 7.623, 19.135], [-19.176, 3.519, 21.308], [-19.176, 6.256, 21.308], [-21.458, 4.736, 21.308], [-21.458, 7.473, 21.308], [-23.74, 5.952, 21.308], [-26.022, 4.432, 21.308], [-23.74, 8.689, 21.308], [-26.022, 7.169, 21.308], [-28.304, 5.648, 21.308], [-30.586, 4.127, 21.308], [-28.304, 8.385, 21.308], [-30.586, 6.864, 21.308], [-32.868, 5.344, 21.308], [-35.15, 3.823, 21.308], [-32.868, 8.081, 21.308], [-35.15, 6.56, 21.308], [-37.432, 5.04, 21.308], [-37.432, 7.777, 21.308], [-22.218, 8.791, 23.522], [-22.218, 6.053, 23.522], [-24.5, 4.533, 23.522], [-24.5, 7.27, 23.522], [-26.783, 5.749, 23.522], [-29.065, 4.229, 23.522], [-26.783, 8.486, 23.522], [-29.065, 6.966, 23.522], [-31.347, 5.445, 23.522], [-33.629, 3.925, 23.522], [-31.347, 8.182, 23.522], [-33.629, 6.662, 23.522], [-35.911, 5.141, 23.522], [-38.193, 3.62, 23.522], [-35.911, 7.878, 23.522], [-38.193, 6.358, 23.522], [-19.936, 4.837, 23.522], [-19.936, 7.574, 23.522]]}, "run_times": ["search of a film's placings with PET-MAD (168 atoms): 197 s on 16 vCPUs (AMD EPYC).", "r²SCAN+rVV10 relaxation of a slab, 5 runs (72 to 168 atoms): 33 to 795 s each on 16 vCPUs (AMD EPYC).", "r²SCAN+rVV10 levels of a slab (168 atoms): 244 s on 16 vCPUs (AMD EPYC)."]}